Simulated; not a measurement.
{"formula": "MgFe2Cl8", "space_group": "C2/m", "property": "altermagnetism and spin splitting", "method": {"name": "r²SCAN+U+rVV10 (U = 2.5 eV on Fe)", "program": "dft", "known_error": "Its classing of a given order agreed with a second analysis for all 137 antiferromagnets in our tests, so it is as sure as the calculated order and structure."}, "notes": ["These values belong to the calculated collinear order, which may well not be the real one, and another order would have others.", "In the calculated order, spins are opposed in all of the Fe–Fe pairs at 4.45 Å and in none at 4.62 Å. The real crystal's pattern can be another.", "The remaining notes are on the crystal's structure and ground state.", "In our tests on five chlorides and bromides, the gap in r²SCAN with a U was up to 1.5 eV too narrow.", "r²SCAN+U+rVV10 can choose the wrong magnetic order, or give one to a crystal that really has none."], "caution": "The crystal's structure or ground state is in some doubt; see the notes after the results.", "values": {"is_altermagnet": false, "largest_spin_moment_within_a_sphere_μB": 3.85}, "structure": {"cell": {"a": 12.688, "b": 7.418, "c": 6.013, "beta": 93.76}, "sites": [["Mg", "2a", 0, 0, 0], ["Fe", "4i", 0.1763, 0, 0.6234], ["Cl", "4i", 0.1679, 0, 0.2518], ["Cl", "4i", 0.3402, 0, 0.7367], ["Cl", "8j", 0.0851, 0.2282, 0.7635]], "relaxed_in": "r²SCAN+U+rVV10 (U = 2.5 eV on Fe)", "starting_structure": "a calculated one from the Alexandria database"}, "ground_state": {"method": "r²SCAN+U+rVV10", "program": "dft", "energy_above_hull_meV_per_atom": 62, "magnetic_order": "antiferromagnetic"}, "notes_on_the_results": {"notes": ["It isn't an altermagnet, since a translation takes one spin's atoms to the other's, which makes the two spins' bands the same at every k-point. None of the orders that were searched is one.", "The remaining notes are on the crystal's structure and ground state.", "The crystal's relaxation moved far from the starting structure."]}}